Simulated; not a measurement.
{"formula": "Zr2Rh5Si", "space_group": "Pbam", "property": "relaxed structure and formation energy", "method": {"name": "r²SCAN", "program": "dft", "known_error": "On alloys and other crystals with few anions or none in our tests, it missed measured formation enthalpies by 0.05 eV per atom and volumes by 1.5% on average. Its competing phases and elements may have used any of our builds. Put on one zero, their energies agreed within 0.13 meV per atom in nine of ten, but about one magnetic run in fifty ended in another state."}, "notes": ["A learned potential took the relaxation's first steps, and DFT finished it. No distortion of lower symmetry was looked for, except any that an order of spins or orbitals brings, so the crystal may be unstable against one.", "The hull is built from a list of measured and predicted phases of these elements, in the same method. Most of those were relaxed by a learned potential and then loosely by DFT, which in a few left the potential's cell as it was.", "In our tests the cohesive energies of 22 transition metals missed by 0.4 eV per atom on average, and a compound carries its elements' errors in proportion.", "The states at the Fermi level are averaged over about 0.1 eV.", "A label such as Rh1 counts that element's sites, in the structure's order.", "The formation energy is relative to ω-Zr (lower in r²SCAN than its usual form), fcc Rh and diamond Si.", "Our list of phases has no other structure of this formula, so none was compared."], "values": {"formation_energy_eV_per_atom": -0.973, "energy_above_hull_meV_per_atom": 0, "cohesive_energy_eV_per_atom": 6.38, "band_gap_eV": 0.0, "states_at_fermi_level_per_eV_per_atom": 0.43, "unenhanced_sommerfeld_coefficient_mJ_per_K2_per_mol_of_atoms": 1.01, "density_g_per_cm3": 10.03, "volume_Å3_per_atom": 15.0, "magnetic_order": "none", "dimensions_of_bonding": 3, "is_polar": false, "nearest_neighbours_Å": {"Rh–Si": 2.5, "Zr–Rh": 2.68}, "neighbours": {"Zr": "10 Rh at 2.68 to 2.82 Å and 2 Si at 3.08 Å [cuboctahedron]", "Rh1": "4 Zr at 2.70 Å, 2 Si at 2.77 Å and 6 Rh (2 at 2.82 and 4 at 2.89 Å) [cuboctahedron]", "Rh2": "2 Si at 2.50 Å, 4 Zr at 2.75 to 2.82 Å and 7 Rh at 2.86 to 3.00 Å", "Rh3": "1 Si at 2.64 Å, 4 Zr (2 at 2.68 and 2 at 2.74 Å) and 7 Rh at 2.78 to 2.96 Å [cuboctahedron]", "Si": "8 Rh (4 at 2.50, 2 at 2.64 and 2 at 2.77 Å) and 4 Zr at 3.08 Å [distorted cuboctahedron]"}, "shortest_distances_of_other_pairs_Å": {"Zr–Zr": 3.63, "Si–Si": 4.0}, "lowest_mixture_of_other_formulas": [{"formula": "Zr6Rh16Si7", "space_group": "Fm-3m", "share_of_atoms": 0.518, "formation_energy_eV_per_atom": -1.007, "structure_is_by_analogy": true}, {"formula": "ZrRh3", "space_group": "Pm-3m", "share_of_atoms": 0.304, "formation_energy_eV_per_atom": -0.74, "structure_is_from": "the Materials Project"}, {"formula": "Zr3Rh5", "space_group": "Cmcm", "share_of_atoms": 0.179, "formation_energy_eV_per_atom": -0.865, "structure_is_from": "the Materials Project"}], "energy_above_that_mixture_meV_per_atom": -72}, "structure": {"cell": {"a": 5.543, "b": 10.829, "c": 3.999}, "sites": [["Zr", "4g", 0.1789, 0.1406, 0], ["Rh", "2b", 0, 0, 0.5], ["Rh", "4g", 0.1816, 0.3972, 0], ["Rh", "4h", 0.0681, 0.7417, 0.5], ["Si", "2d", 0, 0.5, 0.5]], "relaxed_in": "r²SCAN", "before_relaxation": {"source": "a guess, made by putting other elements into another crystal's structure, and relaxing or resizing it with learned potentials", "space_group": "Pbam", "cell": {"a": 5.541, "b": 10.809, "c": 4.022}, "sites": [["Zr", "4g", 0.1713, 0.1413, 0], ["Rh", "2b", 0, 0, 0.5], ["Rh", "4g", 0.1759, 0.3982, 0], ["Rh", "4h", 0.077, 0.7393, 0.5], ["Si", "2d", 0, 0.5, 0.5]]}}, "notes_on_the_results": {"notes": ["The relaxed crystal is itself among the listed phases, one built by analogy with a form of Rh₅Al₂Si.", "No lower state came from starting with parallel spins."]}, "run_times": {"relaxation_and_ground_state": ["The learned potential PET-MAD, first guess at the structure, which DFT may not use (16 atoms): 8 s on 4 vCPUs (Intel Xeon).", "r²SCAN single point, 2 runs (16 atoms): 18 s (140 k-points, light settings) and 21 s (40 k-points, spin-polarised) on 4 vCPUs (AMD EPYC).", "r²SCAN single point, 3 runs (16 atoms): from 10 s (140 k-points, spin-polarised, light settings) to 12 s (378 k-points) on 16 vCPUs (AMD EPYC), summing to 32 s.", "r²SCAN relaxation (16 atoms, 180 k-points, 5 steps): 13 s on 16 vCPUs (AMD EPYC).", "r²SCAN single point with band energies (16 atoms, 180 k-points, bands at 183 k-points): 20 s on 16 vCPUs (AMD EPYC).", "Together these used 20 vCPU-minutes."]}}